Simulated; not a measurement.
{"formula": "InCrSe3", "space_group": "Cmc2_1", "property": "magnetic ground state among collinear orders", "method": {"name": "r²SCAN+rVV10", "program": "dft", "known_error": "On insulators without a U in our tests, it told rightly whether a magnet has a net moment or is an antiferromagnet in 124 of 135, missed measured ordered moments by 0.4 μB on average, and gave an order to 9 of 22 that really have none. Its competing phases and elements may have used any of our builds. Put on one zero, their energies agreed within 0.13 meV per atom in nine of ten, but about one magnetic run in fifty ended in another state."}, "notes": ["The moments are spins alone, and a site's is that within a sphere whose radius is about 0.4 of its atom's shortest bond.", "A label such as Se1 counts that element's sites, in the structure's order.", "Without a U, the gap in r²SCAN+rVV10 of a compound with moments on an open d shell can be several times too narrow."], "caution": "Some of these results are doubtful; see the notes after them.", "values": {"magnetic_order": "antiferromagnetic", "kind_of_order_is_decided_in_this_method": true, "net_moment_μB_per_formula_unit": 0.0, "site_moments_μB": {"Cr": [2.96, -2.96], "Se1": [0.1, -0.1], "Se2": [0.09, -0.09, 0.04, -0.04], "Se3": [0.05, -0.05]}, "list_of_orders": [{"order": "the ground state's order (spins opposed in none of the Cr–Cr pairs at 3.91 Å, half at 4.78 Å and half at 7.26 Å)", "energy_meV_per_magnetic_atom": -8.8}, {"order": "spins opposed in none of the Cr–Cr pairs at 3.91 Å, all at 4.78 Å and none at 7.26 Å", "energy_meV_per_magnetic_atom": -0.9}, {"order": "spins opposed in none of the Cr–Cr pairs at 3.91 Å, none at 4.78 Å and all at 7.26 Å", "energy_meV_per_magnetic_atom": -0.4}, {"order": "spins opposed in none of the Cr–Cr pairs at 3.91 Å, all at 4.78 Å and all at 7.26 Å", "energy_meV_per_magnetic_atom": -0.3}, {"order": "parallel spins", "energy_meV_per_magnetic_atom": 0}, {"order": "spins opposed in all of the Cr–Cr pairs at 3.91 Å, half at 4.78 Å and none at 7.26 Å", "energy_meV_per_magnetic_atom": 33}]}, "structure": {"cell": {"a": 3.905, "b": 18.91, "c": 6.428}, "sites": [["In", "4a", 0, 0.1209, 0], ["Cr", "4a", 0, 0.3282, 0.0549], ["Se", "4a", 0, 0.1052, 0.3914], ["Se", "4a", 0, 0.2345, 0.7572], ["Se", "4a", 0, 0.4363, 0.2997]], "relaxed_in": "r²SCAN+rVV10", "starting_structure": "a calculated one from the Alexandria database"}, "ground_state": {"method": "r²SCAN+rVV10", "program": "dft", "energy_above_hull_meV_per_atom": 33}, "notes_on_the_results": {"notes": ["By their coarse meshes of k-points, the list's energies can be several meV off.", "Spins are parallel out to 3.91 Å, and opposed in half of the Cr–Cr pairs at 4.78 Å and in all at 6.43 Å. The spins form (001) layers 3.2 Å apart, two up and two down.", "This is the lowest state found from nine collinear starts. The list's distances and energies, per Cr, are from rougher runs with fewer k-points, on the structure relaxed from parallel spins. With the two compared states relaxed and with the full k-points, this state lies 9.1 meV per Cr below parallel spins. The list leaves out further states, from +34 up."]}}